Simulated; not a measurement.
{"material": "amorphous Si₇₆B₁₈Ti₆ oxide", "family": "silicate glasses and oxynitrides", "design": {"base": "Si", "second": "B", "second_percent": 18, "third": "Ti", "third_percent": 6, "fourth": null, "fourth_percent": 0, "nitrogen": 0}, "nominal_atomic_percent": {"B": 6.19, "O": 65.64, "Si": 26.12, "Ti": 2.06}, "method": "One cell of this glass, which learned potentials quenched from the melt and DFT then relaxed. One cell's values scatter about the glass's. Springs kept the hot anions from pairing. So fast a quench leaves more disorder than a real glass has, and the composition may really crystallise or unmix. VASP then calculated the cells in r²SCAN+rVV10 at one k-point, without spin. A cell counts as relaxed if no force is over 0.15 eV/Å. A learned potential proposes how the ions follow a strain or a field, and directions in which it slides are pinned. That can leave one cell's modulus a fifth too high. The moduli are Voigt's averages, an upper bound. Neighbours are counted within 1.32 times the cation's usual distance to its three nearest anions, and their means are over the cations. The mean bond length averages each kind of bond's median. The formation energy is from the elements' crystals and molecules, whose runs had their own cutoff and k-meshes, with no correction. The electrons' responses are plain r²SCAN's. The spectrum is of independent electrons on a finer mesh, with the empty bands raised by HSE06's shift. Tauc's line is fitted where α is 30,000 to 100,000 per cm, and no gap is given where it ends well below the cells' lowest transitions. The index is at 633 nm, from ε∞ in a finite field, with that spectrum's dispersion.", "check_against_measurements": {"summary": "Against measurements on dense films and bulk glasses of oxides and oxynitrides, this method's mean error, and its root-mean-square error in a change, were: density 1% low and 5% (45 cases); Young's modulus 18% low and 21% (29 cases); index 1% high and 3% (34 cases); dielectric constant κ 3% low and 37% (76 cases); Tauc gap 13% low and 23% (31 cases, and 1 with no value). Over amorphous materials of all sorts, they were 1% high and 2% for 50 bond lengths, and 1% high and 13% for 53 coordination numbers. No formation energy or thermal conductivity was compared.", "properties": {"density": {"bar": "met", "least_change_taken_as_resolved": "12%"}, "Young's modulus": {"bar": "missed, with an error in a change of 21% (23% among films), against a bar of 11% and 64% for predicting no change", "least_change_taken_as_resolved": "26%"}, "refractive index": {"bar": "missed, with an error in a change of 4.1% among films, against a bar of 3.5% and 19% for predicting no change", "least_change_taken_as_resolved": "7%"}, "dielectric constant κ": {"bar": "missed, with an error in a change of 37% (45% among films), against a bar of 15% and 90% for predicting no change", "least_change_taken_as_resolved": "57%"}, "Tauc gap": {"bar": "missed, with an error in a change of 23%, against a bar of 9% and 39% for predicting no change", "least_change_taken_as_resolved": "26%"}, "mean bond length": {"bar": "missed, with an error in a change of 2.7% among films, against a bar of 2% and 22% for predicting no change", "least_change_taken_as_resolved": "4%"}, "mean coordination number": {"bar": "missed, with an error in a change of 13% (15% among films), against a bar of 10% and 69% for predicting no change", "least_change_taken_as_resolved": "17%"}}}, "caution": "Some of these results are doubtful; see the notes after them.", "atoms_in_the_cell": {"B": 6, "O": 65, "Si": 26, "Ti": 2}, "density_g_per_cm3": 2.176, "youngs_modulus_gpa": 47.386, "mean_coordination": 3.794, "mean_bond_length_angstrom": 1.602, "formation_energy_ev_per_atom": -2.875, "static_dielectric_constant": 3.807, "refractive_index": 1.484, "bulk_modulus_gpa": 31.236, "shear_modulus_gpa": 18.997, "electronic_dielectric_constant": 2.174, "hse06_gap_between_levels_at_gamma_ev": 5.424, "failures": [], "structure_from_the_learned_potential": {"cubic_cell_side_angstrom": 11.377, "positions_angstrom": {"B": [[6.82, 8.485, 3.516], [3.1, 2.362, 8.638], [8.42, 0.492, 8.245], [1.999, 1.301, 4.975], [9.608, 6.143, 11.32], [4.728, 1.633, 2.638]], "O": [[2.23, 10.33, 1.291], [10.876, 3.334, 7.223], [8.694, 3.515, 9.424], [11.139, 10.079, 3.207], [4.891, 10.214, 1.553], [3.878, 9.435, 6.012], [9.391, 4.834, 0.256], [8.764, 7.119, 0.378], [2.396, 4.984, 4.167], [3.252, 9.891, 3.603], [3.32, 10.686, 10.32], [7.496, 0.957, 5.018], [9.182, 0.344, 3.156], [6.539, 5.514, 1.051], [3.571, 0.92, 2.469], [4.921, 5.148, 7.439], [3.954, 4.767, 0.663], [8.886, 10.613, 8.049], [8.503, 1.604, 7.4], [0.016, 4.197, 4.822], [4.452, 6.934, 11.251], [10.502, 0.205, 9.703], [6.756, 6.149, 5.954], [1.776, 6.131, 11.251], [0.687, 4.636, 9.264], [10.426, 2.432, 11.131], [7.158, 9.18, 11.331], [5.786, 4.926, 9.975], [7.8, 0.963, 9.4], [1.119, 7.175, 8.922], [2.954, 0.441, 5.431], [10.544, 0.118, 0.986], [5.171, 5.245, 3.231], [6.414, 7.526, 2.723], [7.738, 5.428, 3.603], [5.063, 7.733, 7.556], [11.284, 9.447, 8.252], [2.645, 9.024, 8.2], [2.208, 2.623, 5.139], [6.345, 3.061, 8.269], [0.846, 0.828, 4.398], [3.773, 1.183, 8.565], [1.775, 2.437, 8.311], [3.784, 3.49, 9.009], [9.002, 4.678, 5.844], [9.196, 9.399, 1.579], [10.679, 6.497, 10.578], [9.707, 2.264, 4.983], [7.53, 2.552, 2.941], [1.251, 9.825, 5.37], [1.17, 9.399, 10.447], [6.729, 3.558, 5.232], [1.73, 4.591, 6.767], [7.184, 9.395, 4.237], [4.951, 10.233, 8.309], [5.596, 0.279, 10.42], [10.109, 11.082, 5.447], [5.43, 2.057, 1.529], [4.249, 6.745, 5.317], [7.371, 0.396, 1.237], [1.237, 0.74, 11.001], [5.212, 1.816, 3.909], [7.8, 2.806, 0.353], [3.014, 6.858, 2.155], [9.545, 9.181, 10.254]], "Si": [[9.117, 3.388, 10.996], [10.999, 0.919, 11.058], [4.427, 11.333, 9.368], [10.204, 3.581, 5.742], [4.134, 9.066, 7.549], [10.069, 10.151, 9.074], [3.493, 10.681, 2.226], [8.699, 8.733, 0.183], [5.259, 6.462, 6.56], [0.121, 10.745, 4.643], [7.074, 1.971, 1.505], [1.953, 10.655, 11.121], [7.776, 2.442, 8.644], [1.578, 4.099, 5.214], [3.161, 6.236, 0.669], [0.741, 6.064, 10.011], [9.096, 0.783, 4.722], [7.556, 4.961, 5.175], [5.286, 5.5, 0.009], [1.234, 8.778, 8.93], [2.828, 10.226, 5.122], [9.974, 10.662, 2.231], [0.912, 3.77, 7.919], [6.732, 2.213, 4.331], [6.535, 5.879, 2.625], [5.213, 4.157, 8.664]], "Ti": [[6.226, 10.66, 0.409], [3.673, 6.106, 3.715]]}}, "structure_relaxed_by_dft": {"cubic_cell_side_angstrom": 11.38, "positions_angstrom": {"B": [[6.883, 8.522, 3.411], [3.078, 2.338, 8.656], [8.416, 0.489, 8.218], [1.999, 1.31, 4.953], [9.608, 6.148, 11.312], [4.717, 1.626, 2.644]], "O": [[2.214, 10.327, 1.312], [10.876, 3.33, 7.223], [8.676, 3.498, 9.424], [11.143, 10.058, 3.212], [4.889, 10.209, 1.58], [3.902, 9.474, 6.046], [9.372, 4.838, 0.229], [8.756, 7.131, 0.345], [2.377, 5.021, 4.156], [3.252, 9.894, 3.629], [3.354, 10.655, 10.379], [7.506, 0.938, 5.007], [9.218, 0.359, 3.136], [6.542, 5.485, 1.08], [3.557, 0.912, 2.475], [4.899, 5.154, 7.468], [3.953, 4.771, 0.688], [8.9, 10.622, 8.02], [8.5, 1.621, 7.385], [0.004, 4.209, 4.825], [4.49, 6.93, 11.258], [10.499, 0.213, 9.705], [6.738, 6.135, 5.979], [1.815, 6.146, 11.228], [0.698, 4.648, 9.255], [10.429, 2.433, 11.13], [7.15, 9.198, 11.324], [5.78, 4.884, 9.998], [7.778, 0.941, 9.381], [1.114, 7.192, 8.916], [2.95, 0.458, 5.445], [10.591, 0.112, 0.983], [5.142, 5.241, 3.26], [6.392, 7.505, 2.752], [7.723, 5.41, 3.628], [5.07, 7.74, 7.576], [11.304, 9.477, 8.242], [2.657, 9.048, 8.218], [2.204, 2.637, 5.081], [6.322, 3.046, 8.261], [0.854, 0.812, 4.377], [3.728, 1.146, 8.606], [1.755, 2.426, 8.312], [3.771, 3.464, 9.018], [8.984, 4.659, 5.869], [9.218, 9.409, 1.54], [10.709, 6.495, 10.607], [9.711, 2.262, 4.975], [7.515, 2.556, 2.951], [1.261, 9.831, 5.391], [1.167, 9.411, 10.452], [6.71, 3.541, 5.251], [1.736, 4.579, 6.758], [7.325, 9.486, 4.009], [4.977, 10.233, 8.361], [5.594, 0.325, 10.462], [10.115, 11.083, 5.44], [5.422, 2.057, 1.531], [4.238, 6.757, 5.341], [7.371, 0.389, 1.264], [1.258, 0.742, 10.986], [5.207, 1.794, 3.916], [7.803, 2.791, 0.357], [3.039, 6.9, 2.15], [9.541, 9.186, 10.223]], "Si": [[9.112, 3.382, 10.995], [11.02, 0.924, 11.056], [4.434, 11.334, 9.414], [10.2, 3.578, 5.744], [4.153, 9.083, 7.581], [10.074, 10.168, 9.056], [3.485, 10.675, 2.242], [8.695, 8.748, 0.152], [5.245, 6.461, 6.583], [0.127, 10.737, 4.643], [7.067, 1.969, 1.512], [1.961, 10.654, 11.139], [7.755, 2.43, 8.637], [1.573, 4.11, 5.198], [3.182, 6.252, 0.672], [0.755, 6.075, 10.009], [9.108, 0.78, 4.705], [7.539, 4.944, 5.2], [5.298, 5.479, 0.026], [1.237, 8.796, 8.931], [2.838, 10.241, 5.15], [9.996, 10.658, 2.219], [0.91, 3.768, 7.916], [6.724, 2.198, 4.343], [6.516, 5.859, 2.653], [5.194, 4.141, 8.677]], "Ti": [[6.218, 10.672, 0.43], [3.659, 6.145, 3.726]]}}, "notes_on_the_results": {"known_limit": "Over the 6 cells of amorphous Si₇₆B₁₈Ti₆ oxide, 2 of the 36 B atoms have only two neighbours. The learned potential's fast quench often leaves such atoms, so boron's coordination here, and the properties that depend on it, needn't be a real glass's."}, "run_times": ["melt and quench on the learned potential PET-MAD-S 1.6 (with VASP's single points, to correct its pressure), 6 runs (99 atoms): 7,109 to 9,586 s each on 4 vCPUs (AMD EPYC).", "r²SCAN+rVV10 relaxation in VASP, 6 runs (99 atoms): 323 to 1,065 s each on 16 vCPUs (AMD EPYC, Intel Xeon).", "r²SCAN response to a field in VASP, 4 runs (99 atoms): 1,176 to 2,073 s each on 16 vCPUs (AMD EPYC, Intel Xeon).", "r²SCAN response to a field in VASP (again, by damped steps, as the Born charges had missed their sum rule), 3 runs (99 atoms): 1,811 to 2,762 s each on 16 vCPUs (AMD EPYC).", "r²SCAN+rVV10 force constants in VASP, 4 runs (99 atoms): 562 to 1,006 s each on 16 vCPUs (AMD EPYC).", "r²SCAN+rVV10 elastic constants in VASP, 6 runs (99 atoms): 1,073 to 1,368 s each on 16 vCPUs (AMD EPYC, Intel Xeon).", "HSE06 levels in VASP, 4 runs (99 atoms): 119 to 188 s each on 16 vCPUs (AMD EPYC).", "r²SCAN optical spectrum in VASP, 4 runs (99 atoms): 424 to 794 s each on 16 vCPUs (AMD EPYC, Intel Xeon)."]}